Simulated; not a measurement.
{"property": "adsorption energy", "adsorbate": "ZrCp(NMe2)3", "adsorbate_name": "(cyclopentadienyl)tris(dimethylamido)zirconium", "adsorbate_formula": "C11H23N3Zr", "surface": "bare W(110)", "series": ["Adsorption of compounds of Zr on bare W(110), changing the ligands", "Adsorption of ZrCp(NMe2)3 on the close-packed faces of bare metals, changing the metal", "Adsorption of ZrCp(NMe2)3 on the metals, nitrides and oxides that meet in selective deposition, changing the surface"], "definition": "The energy of the slab with one adsorbate, less those of the relaxed clean slab and the free adsorbate, so that a negative one means binding. It has no zero-point, thermal or spin–orbit term.", "method": "Plane-wave PAW DFT, with a dipole correction and Gaussian smearing of 0.2 eV, extrapolated to none. r²SCAN+rVV10 relaxed the slabs at a cutoff of 570 eV with a Γ-centred 3×3 mesh. rev-vdW-DF2 and vdW-DF2 each relaxed the lowest structure and its references again, with no search of its own (so a looser form may be lower in it) and with the slab scaled to its own lattice, at 510 eV (570 for vdW-DF2). The free adsorbate is in a box, at Γ with 0.01 eV of smearing, relaxed from a conformer that the learned potential OrbMol chose. The DFT code's cutoffs are the middle of a smooth edge, and its single points have its search for lower electronic states. The slab's runs have no spin.", "slab": "The slab was cut from the bulk crystal, with 4 atomic layers. The lowest 2 are held at the bulk's places. Its cell has 64 W, and one adsorbate on one side, which is 0.88 per nm².", "search": "The learned potential PET-MAD with D3 and another learned potential proposed poses from 240 starts and 48 further moves. DFT took a few steps in 12 trials, and went on to relax 4. The search was for the whole molecule, and didn't look for its reactions, whose products may lie much lower. A further search with PET-MAD, from 80 more starts, let the molecule's ligands slip on its metal, and DFT's trials include its best whole poses. Starts were put in contact, so a barrier may lie between the gas and a structure here.", "known_errors": "Against 16 measured energies of NH₃ and small organic molecules on Cu, Ag, Au and Pt, r²SCAN+rVV10 failed our check. It missed them by 0.22 eV on average (31% of their mean), always binding too strongly, and changes between like cases by 0.22 eV (42%). The other methods' errors in the energies were 11% in rev-vdW-DF2, 34% in vdW-DF2 and 55% in RPBE (4 cases). None of those adsorbates had Zr. Against the RPA on its own structures, on Cu, Ru, Mo and TiN, r²SCAN+rVV10 bound molecules more strongly by 0.42 eV on average (44%, in 38 cases), and atoms and radicals by 0.45 eV (12%, in 17). rev-vdW-DF2 did so by 21% and 13%. In 70 random cases, two searches that were at least as thorough as this one differed by over 0.05 eV in five (by up to 1.2 eV, or about 50%), and in a sixth only one of them found a minimum with the molecule whole. So a lower structure is missed in a few per cent or more. In 25 cases, 1.3 to 2 times the area moved the energy by 0.02 eV on average (1%), and 0.19 at most. On ten metallic faces two more held layers moved CO's and O's energies by 0.06 eV on average (2%), and by 0.13 at most.", "notes": ["A ligand has slipped or loosened, so that 2 of the molecule's 5 Zr–C bonds are still near a normal length."], "doubts": ["Some of these results are doubtful; see the notes after them."], "adsorption_energy_eV": {"r²SCAN+rVV10": -4.01, "rev-vdW-DF2": -3.43, "vdW-DF2": -0.83}, "agreement": "The 3 functionals agree on the sign. They span 3.18 eV, or 79% of r²SCAN+rVV10's value.", "in_r²SCAN+rVV10": {"geometry": {"about": "A bond here is a distance within 0.4 Å of the sum of two covalent radii, or 0.3 Å with H.", "binding": "Its Zr is bonded to 1 W of the surface; 3 of its C are each bonded to 1 W of the surface; 2 of its N are each bonded to 1 W of the surface; 1 of its C is bonded to 2 W of the surface; 1 of its C is bonded to 3 W of the surface; 1 of its H is bonded to 1 W of the surface. Within the adsorbate 3 Zr–C bonds opened and 1 Zr–H bond formed.", "bonds_to_the_surface": {"adsorbate Zr (which had bonds to 5 C and 3 N) to surface W": {"ang": [2.96], "bond_index_ICOBI": [0.3]}, "adsorbate C (which had bonds to 2 C, 1 H and 1 Zr) to surface W": {"ang": [2.13, 2.29, 2.29, 2.31, 2.39, 2.44, 2.6, 2.72], "bond_index_ICOBI": [0.49, 0.33, 0.48, 0.39, 0.3, 0.23, 0.17, 0.17]}, "adsorbate N (which had bonds to 2 C and 1 Zr) to surface W": {"ang": [2.23, 2.38], "bond_index_ICOBI": [0.45, 0.33]}, "adsorbate H (which had bonds to 1 C) to surface W": {"ang": [2.22], "bond_index_ICOBI": [0.05]}}, "height_of_its_lowest_C_over_the_outermost_W_ang": 1.83, "its_most_changed_bonds_free_and_adsorbed_ang": {"Zr–C": [[2.536, 4.559], [2.561, 4.027], [2.567, 3.761], [2.585, 2.272]], "Zr–N": [[2.073, 2.218], [2.061, 2.154], [2.061, 2.129]], "C–C": [[1.418, 1.548], [1.409, 1.516], [1.411, 1.504], [1.417, 1.485]]}, "largest_move_in_the_slab_but_for_H_ang": {"W": 0.15}, "shortest_distance_to_its_periodic_images_ang": 2.19}, "parts_of_the_energy_eV": {"straining_the_slab": 0.57, "straining_the_adsorbate": 6.02, "between_its_periodic_images_without_the_slab": -0.03, "joining_the_two_in_those_shapes": -10.57}, "rVV10's_term_within_the_whole_eV": -1.6, "bader_charges_e": {"net_on_the_adsorbate's_atoms": -1.51, "at_its_closest_bonds_before_and_after": {"adsorbate Zr (which had bonds to 5 C and 3 N)": [2.31, 2.15], "adsorbate N (which had bonds to 2 C and 1 Zr)": [-1.25, -1.24], "adsorbate H (which had bonds to 1 C)": [-0.03, -0.05], "adsorbate C (which had bonds to 2 C, 1 H and 1 Zr)": [-0.17, -0.24]}}, "dipole_of_the_free_adsorbate_debye": 0.41, "work_function_clean_and_covered_eV": [4.99, 3.2], "d_band_centre_of_the_clean_site_from_the_fermi_level_eV": {"W": 0.0}, "other_relaxed_structures": [{"binding": "3 of its N are each bonded to 1 W of the surface; 2 of its H are each bonded to 1 W of the surface.", "closest_bonds": ["adsorbate N (which had bonds to 2 C and 1 Zr) to surface W, 2.26 Å", "adsorbate N (which had bonds to 2 C and 1 Zr) to surface W, 2.27 Å"], "energy_from_the_same_zero_eV": -3.86}], "structure": {"about": "In Å, from the slab's nearest atom, with z along the outward normal.", "cell_ang": [[10.951, 0.0, 0.0], [-3.65, 10.325, 0.0], [0.0, 0.0, 31.0]], "adsorbate": ["Zr 4.16 1.22 2.62", "C 1.68 1.69 2.25", "C 2.15 0.21 2.30", "C 0.96 -0.64 1.97", "C -0.25 0.18 2.11", "C 0.22 1.57 1.86", "H 1.81 2.26 3.18", "H 2.53 -0.12 3.29", "H 0.96 -1.67 2.37", "H -1.09 -0.05 2.75", "H -0.46 2.37 2.22", "C 6.05 3.62 2.89", "N 4.71 3.29 2.40", "C 3.84 4.40 2.75", "H 6.78 2.86 2.60", "H 6.41 4.58 2.47", "H 6.06 3.72 3.99", "H 4.12 5.33 2.19", "H 3.98 4.71 3.80", "H 2.79 4.17 2.58", "C 7.07 0.07 2.99", "N 5.79 -0.27 2.36", "C 5.43 -1.58 2.90", "H 6.96 0.19 4.07", "H 7.79 -0.74 2.80", "H 7.49 0.99 2.56", "H 6.10 -2.37 2.50", "H 5.54 -1.60 4.00", "H 4.40 -1.86 2.64", "C 4.34 2.27 5.67", "N 4.16 1.17 4.75", "C 3.85 -0.02 5.52", "H 5.20 2.11 6.34", "H 3.46 2.40 6.31", "H 4.50 3.21 5.14", "H 4.67 -0.29 6.21", "H 2.95 0.13 6.14", "H 3.66 -0.89 4.88"], "nearest_atoms_of_the_slab": ["W 0.00 0.00 0.00", "W 3.70 5.22 0.01", "W 5.55 0.03 0.16", "W -0.86 2.65 0.02", "W 1.91 2.57 0.15", "W 2.85 -0.05 0.12", "W 4.69 2.68 0.10", "W 0.98 -2.55 0.04", "W 6.44 -2.58 -0.02", "W 6.49 5.23 -0.04", "W 7.42 2.64 -0.03", "W 3.71 -2.58 -0.02", "W 8.29 0.04 -0.02", "W 0.98 5.16 0.00", "W 5.52 7.77 -0.04", "W 9.21 5.20 0.01"]}}, "as_the_other_functionals_relaxed_it": {"rev-vdW-DF2": {"lattice_longer_by_percent": 0.3, "binding": "Its Zr is bonded to 1 W of the surface; 3 of its C are each bonded to 1 W of the surface; 2 of its N are each bonded to 1 W of the surface; 1 of its C is bonded to 2 W of the surface; 1 of its C is bonded to 3 W of the surface. Within the adsorbate 3 Zr–C bonds opened and 1 Zr–H bond formed.", "bond_from_its_Zr_to_W_ang": 2.96}, "vdW-DF2": {"lattice_longer_by_percent": 2.7, "binding": "Its Zr is bonded to 2 W of the surface; 3 of its C are each bonded to 1 W of the surface; 2 of its N are each bonded to 1 W of the surface; 2 of its C are each bonded to 2 W of the surface. Within the adsorbate 3 Zr–C bonds opened and 1 Zr–H bond formed.", "bond_from_its_Zr_to_W_ang": 3.1}}, "orbital_levels_from_the_vacuum_eV": {"about": "An empty level within 1.2 eV of the vacuum is left out.", "r²SCAN+rVV10": {"free_adsorbate": {"highest_filled": -4.51}}}, "notes_on_the_results": {"doubts": ["It counts as whole, but has 3 Zr–C bonds stretched by over 18%, and so has gone part of the way to a reaction."]}, "runs_below": "They are those on the slab with its adsorbate, and any that ran out of memory. The references' had like inputs, and are left out with their warnings. The first steps were stopped after six on purpose, which the DFT code can call a failure.", "run_times": ["run in the DFT code that needed more memory, 2 runs: 65 to 88 s each on 8 vCPUs (AMD EPYC).", "relaxations with a learned potential, and not DFT (102 atoms): 66 s on one shared H100.", "search for poses with the learned potential PET-MAD-S 1.6.0 and D3, 2 runs (102 atoms): 1,411 to 1,422 s each on 16 vCPUs (AMD EPYC).", "r²SCAN+rVV10 first steps from several poses in the DFT code, 3 runs (102 atoms): 1,855 to 3,340 s each on 8 vCPUs (AMD EPYC, Intel Xeon).", "r²SCAN+rVV10 relaxation, 5 runs (102 atoms): 260 to 2,322 s each on 8 vCPUs (AMD EPYC).", "r²SCAN+rVV10 single point, 2 runs (102 atoms): 610 to 872 s each on 16 vCPUs (Intel Xeon).", "rev-vdW-DF2 relaxation (102 atoms): 1,132 s on 8 vCPUs (Intel Xeon).", "rev-vdW-DF2 single point (102 atoms): 82 s on 16 vCPUs (AMD EPYC).", "vdW-DF2 relaxation (102 atoms): 594 s on 16 vCPUs (AMD EPYC).", "vdW-DF2 single point (102 atoms): 127 s on 16 vCPUs (AMD EPYC)."]}